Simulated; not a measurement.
{"formula": "Hf(O2)(SO4)", "space_group": "Pnma", "property": "refractive index and optical absorption", "method": {"name": "r²SCAN by independent particles, moved to HSE06's gap, without excitons, local fields, phonons or spin–orbit coupling", "program": "dft", "known_error": "In our tests on 54 crystals with direct gaps over 1.2 eV, it missed the refractive index measured below the gap by 3% on average, while Abbe numbers were about a quarter too high, and absorption near the edge was often only half the measured."}, "notes": ["Coordinates of k are in the reciprocal axes of the conventional cell.", "The remaining notes are on the crystal's structure and ground state.", "The gap in r²SCAN is typically 20 to 30% too narrow, by our tests."], "structure": {"cell": {"a": 11.32, "b": 5.641, "c": 6.813}, "sites": [["Hf", "4c", 0.0703, 0.25, 0.1654], ["S", "4c", 0.3559, 0.25, 0.9545], ["O", "4c", 0.2523, 0.25, 0.0827], ["O", "4c", 0.4635, 0.25, 0.0749], ["O", "8d", 0.0539, 0.0006, 0.9348], ["O", "8d", 0.1472, 0.5373, 0.3304]], "relaxed_in": "r²SCAN", "starting_structure": "a calculated one from the Materials Project"}, "values": {"refractive_index_at_long_wavelengths": 1.68, "electronic_permittivity": 2.83, "refractive_index_at_589_nm": 1.7, "refractive_index_at_589_nm_by_polarisation": {"along a": 1.7, "along b": 1.7, "along c": 1.69}, "birefringence_at_long_wavelengths": 0.011, "birefringence_at_589_nm": 0.011, "abbe_number": 60, "onset_of_direct_absorption_at_1_per_μm_eV": 6.28, "onset_above_band_gap_eV": 1.34, "onset_of_direct_absorption_at_10_per_μm_eV": 7.36, "direct_absorption_at_589_nm_per_μm": 0, "efficiency_of_an_ideal_solar_cell_0.5_μm_thick_by_direct_absorption_percent": 0.0}, "ground_state": {"method": "r²SCAN", "program": "dft", "energy_above_hull_meV_per_atom": 98, "magnetic_order": "none"}, "notes_on_the_results": {"notes": ["Every transition is moved up by 1.38 eV, which makes the least direct gap 4.94 eV, as in HSE06. That is also its band gap.", "The transition across r²SCAN's least direct gap, at the zone-boundary point k = (0, 0, 0.5), is forbidden or nearly so: its Kane energy 2|p|²/m is under 0.01 eV. The first transition at that point whose mean Kane energy is 1 eV or more lies 1.68 eV higher.", "Direct absorption that is under 1 per μm, but can still matter in a thick piece, begins at the least direct gap of 4.94 eV.", "Some polarisation reaches 1 per μm at 6.22 eV, and at 6.82 eV all of them do, a spread of 0.59 eV. By axis, it is first reached at 6.78 eV along a, 6.27 eV along b and 6.22 eV along c. In between, the strongest absorption falls back to 0.94 per μm, at 6.26 eV.", "Up to 12 eV, the mean ε₂, smoothed by 0.1 eV, has peaks of 1.0 at 7.6 eV, 3.3 at 8.7 eV, 4.1 at 9.9 eV and 4.9 at 11.2 eV.", "The onsets share the error of HSE06's gap. In our tests on crystals other than halides to which it gave 4 to 6 eV, HSE06 missed 14 measured band gaps by 0.4 eV on average, nearly always too narrow, and 28 edges of absorption by as much, either way."]}, "run_times": {"this_property": ["HSE06 single point with band energies (32 atoms, 18 k-points, bands at 6 k-points): 98 s on 16 vCPUs (Intel Xeon).", "r²SCAN single point with independent-particle optics (32 atoms, 48 k-points, 24-point k-mesh for the optics, 250 bands, k·p interpolation between the k-points): 2.6 min on 4 vCPUs (AMD EPYC).", "r²SCAN single point with independent-particle optics (32 atoms, 48 k-points, 1 k-point for the optics, 75 empty bands): 51 s on 4 vCPUs (AMD EPYC).", "Together these used 40 vCPU-minutes."]}}